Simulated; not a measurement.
{"step": "CH3C(O)CHC(CH2)O* → CH3C(O)CHCCH2* + O*", "face": "ScSi(010)", "about": "Part of a network of reactions for the thermal atomic layer deposition of ScSi on itself. The slab was cut from the crystal at rev-vdW-DF2's lattice (a = 3.975, b = 9.870, c = 3.658 Å), and is 7.6 Å thick, with its lowest 50% of atoms held and Sc and Si outermost. In rev-vdW-DF2 it had the lowest surface energy of 26 endings of 9 low-index faces that aren't polar, each in its smallest cell, at chemical potentials midway between those of the film's equilibria with its two neighbouring solids. In rev-vdW-DF2's tests of this slab with Cl, CO and an adatom, a finer k-mesh than the energies' moved an energy of adsorption by up to 0.01 eV (0.6%), a wider cell (where the site was the same) by 0.007 eV (0.3%), and more held layers by 0.02 eV (1.1%), where the percentages are of those energies' mean size. Its low work function can bring the program's warning of density in the vacuum, but 7.5 Å more vacuum moved the energies of HN(CH₃)₂, CH₃ and Br by at most 0.001 eV (0.1% of their binding).", "method": "Plane-wave PAW DFT in our DFT code. rev-vdW-DF2 made the structures and vibrations, from starts that learned potentials proposed, and r²SCAN+rVV10, optB88-vdW and RPBE are single points on those structures. optB88-vdW is close kin to rev-vdW-DF2, so their agreement shows little, and RPBE has no dispersion, so it binds large fragments too weakly. A star marks what is adsorbed. Each fragment is alone in its cell on a clean face, where a film that grows is crowded and rough. Energies are electronic, with no zero-point energy unless they say so. The slab is Sc32Si32, with its lowest 32 atoms held, in a cell of 1.16 nm² by 25 Å, with a dipole correction. Its k-mesh is 2×2 shifted for structures and 3×3 for energies, which are extrapolated from a Gaussian smearing of 0.2 eV. Each energy had a search for lower electronic states. rev-vdW-DF2's also tested for a magnet, and the other methods have spin only where it found one. Wavenumbers are with the slab held still, so by the reduced mass the stretch of a bond to one of its atoms is too low, by up to about half where that atom is much the lighter. Reactants and products are each at their lowest found, and apart, from runs that aren't among those timed here. Atoms count as bonded within 1.22 times the sum of their covalent radii plus 0.1 Å, and hollows of different stacking aren't told apart.", "search": "The learned potential PET-MAD began 18 scans and 40 guesses with the bonds half made, and refined the lowest, which it also tried at 24 other places. Another learned potential climbed from 32 copies of the lowest tops. DFT tried 1 of the lowest paths, and a lower one may exist. Moves between sites and conformers are taken to be faster than the step. One calculator jumped between all these structures, which is the likely cause of any warning on its trajectory's energy.", "known_errors": ["Against 15 barriers of small molecules on Ru, Rh, Ir and NiAl, derived from measurements (three are those of functionals that match molecular beams, one of them RPBE), the mean absolute error was 0.41 eV (46% of the mean size) in rev-vdW-DF2, 0.50 (55%) in r²SCAN+rVV10, 0.35 (39%) in optB88-vdW and 0.16 (18%) in RPBE. On average rev-vdW-DF2 put the 7 from the gas 0.56 eV (77%) too low, the 5 splittings on the surface 0.29 eV (31%) too low and the 3 recombinations 0.28 eV (22%) too high. In rev-vdW-DF2, 29 differences between them of over 0.2 eV (0.87 on average) were 58% off, and 86% had the right sign. So rev-vdW-DF2 missed our pass mark (0.2 eV and 25%, with differences under 50% off and 85% right in sign). RPBE met it. Trends between faces are barely tested. No measured case had a halogen, a precursor or a large ligand, or was on Mo or a silicide.", "A random 162 steps were searched again on PET-MAD alone, about three times as hard and from another seed. In rev-vdW-DF2 its top was over 0.1 eV lower (about 14% of a typical barrier) in 24, and that much higher in 11. Only 10 of the lower ones were converged saddles that lead to the products, and those were at most 0.5 eV lower.", "As a test of the program alone, VASP made r²SCAN+rVV10 single points on the same structures for 1099 steps of smaller fragments without spin. Its barriers differed from our DFT code's by a mean 0.004 eV (0.6% of their mean size), and by at most 0.03."], "outcome": "The top is a saddle that was converged on DFT's forces, with a negative curvature along its mode. DFT relaxations from its two sides gave the structures before and after it. Those could stop at 0.05 eV/Å, so either may be a shelf and no true minimum.", "top_above_the_reactants_eV": {"rev-vdW-DF2": 1.23, "r²SCAN+rVV10": 1.3, "optB88-vdW": 1.28, "RPBE": 1.56, "range": "0.33 eV, 25% of their mean size (0.07 eV without RPBE)"}, "reaction_energy_eV": {"rev-vdW-DF2": -0.09, "r²SCAN+rVV10": 0.0, "optB88-vdW": -0.17, "RPBE": -0.14, "range": "0.17 eV, of values near zero (0.17 eV without RPBE)", "signs": "too near zero to tell"}, "rates": {"about": "By transition-state theory, at kT/h over the highest in free energy of the top and the two sides, with no tunnelling, diffusion or count of equivalent paths. Where two fragments meet, a constant is per site, and is to be multiplied by both coverages. The adsorbate's atoms vibrate harmonically on a rigid slab, with imaginary modes and those under 50 cm⁻¹ raised to that, which understates the entropy of what is loosely bound.", "°C": [200, 300, 400], "forward": {"rev-vdW-DF2_zero_point_change_to_the_top_eV": -0.09, "rev-vdW-DF2_prefactor_over_the_top_at_300_°C_per_s": "2.7e+12", "log10_rate_constant_per_s": {"rev-vdW-DF2": [0.2, 2.4, 3.9], "r²SCAN+rVV10": [-0.6, 1.7, 3.4], "optB88-vdW": [-0.3, 1.9, 3.6], "RPBE": [-3.3, -0.5, 1.5], "range": [3.5, 2.9, 2.4], "range_without_RPBE": [0.8, 0.7, 0.5]}}, "backward": {"rev-vdW-DF2_zero_point_change_to_the_top_eV": -0.02, "rev-vdW-DF2_prefactor_over_the_top_at_300_°C_per_s": "1.7e+12", "log10_rate_constant_per_s": {"rev-vdW-DF2": [-1.6, 0.8, 2.5], "r²SCAN+rVV10": [-1.5, 0.9, 2.6], "optB88-vdW": [-3.1, -0.4, 1.5], "RPBE": [-5.6, -2.5, -0.3], "range": [4.1, 3.4, 2.9], "range_without_RPBE": [1.6, 1.3, 1.1]}}}, "in_rev-vdW-DF2": {"apart": {"CH3C(O)CHC(CH2)O*": "C to 1 Sc; O to 1 Sc (×2)", "CH3C(O)CHCCH2*": "C to 1 Sc (×2); H to 1 Sc; C to 2 Sc; O to 1 Sc", "O*": "O to 2 Sc"}, "along_the_path": {"before": {"eV_against_the_top_on_the_structures_mesh": -1.18, "parting_C4–O5_Å": 1.32, "bonded": "C to 1 Sc; O to 1 Sc (×2)"}, "top": {"eV_against_the_top_on_the_structures_mesh": 0.0, "parting_C4–O5_Å": 1.73, "bonded": "C to 1 Sc (×2); H to 1 Sc; C to 2 Sc and 1 Si; O to 2 Sc and 1 Si; O to 1 Sc"}, "after": {"eV_against_the_top_on_the_structures_mesh": -0.71, "parting_C4–O5_Å": 2.61, "bonded": "C to 1 Sc (×2); H to 1 Sc; C to 2 Sc and 1 Si; O to 2 Sc and 1 Si; O to 1 Sc"}}, "at_the_top": {"bonds_to_the_slab_Å": {"C1–Sc(s)": [2.26], "H3–Sc(s)": [2.25], "C4–Si(s)": [2.13], "C4–Sc(s)": [2.57, 2.76], "O5–Si(s)": [1.87], "O5–Sc(s)": [2.19, 2.24], "C6–Sc(s)": [2.44], "O13–Sc(s)": [2.04]}, "own_bonds_Å": {"C1–C4": 1.43, "C4–O5": 1.73, "C4–C6": 1.48, "C6–C8": 1.4, "C8–C9": 1.51, "C8–O13": 1.3}, "bader_charge_e": -2.57, "bader_charges_e": {"C1": -0.34, "C4": -0.28, "O5": -1.24, "C6": -0.24, "C8": 0.7, "C9": 0.02, "O13": -1.2}, "work_function_eV": {"clean": 2.93, "with_it": 3.24}, "d_band_centre_of_the_bonded_atoms_when_clean_eV": 1.38, "largest_move_of_a_slab_atom_Å": 0.28, "wavenumbers_cm-1": "342i 85 108 131 156 171 236 255 278 330 347 424 442 474 504 533 594 642 716 743 873 946 999 1004 1063 1161 1212 1337 1364 1402 1411 1417 1493 2850 2928 2984 3018 3034 3044", "structure_Å": "C1 0.00 0.00 2.13; H2 0.16 0.13 3.20; H3 -1.05 0.23 1.84; C4 0.63 -1.11 1.48; O5 -0.48 -2.34 0.95; C6 1.77 -1.73 2.19; H7 2.36 -1.00 2.77; C8 1.96 -3.06 2.55; C9 3.07 -3.42 3.50; H10 2.64 -3.86 4.41; H11 3.70 -2.56 3.77; H12 3.70 -4.20 3.04; O13 1.25 -4.08 2.15; Sc(s) 0.17 1.02 0.12; Si(s) 0.30 -1.60 -0.58; Sc(s) 2.95 -1.59 0.07; Sc(s) -2.36 -1.69 0.06; Sc(s) 0.49 -4.24 0.27"}}, "run_times": ["a search for a fragment's poses with the learned potential PET-MAD (77 atoms): 841 s on 16 vCPUs (AMD EPYC).", "a search for a step's saddles with the learned potential PET-MAD (77 atoms): 1,231 s on 16 vCPUs (Intel Xeon).", "rev-vdW-DF2 search for a saddle and its ends in our DFT code, with the learned potential PET-MAD choosing the steps (77 atoms): 439 s on 16 vCPUs (AMD EPYC).", "rev-vdW-DF2 relaxation of a slab in our DFT code (64 atoms): 66 s on 16 vCPUs (Intel Xeon).", "rev-vdW-DF2 single point on a slab in our DFT code, with a search for lower electronic states, 3 runs (64 to 77 atoms): 26 to 242 s each on 16 vCPUs (AMD EPYC, Intel Xeon).", "r²SCAN+rVV10 single point on a slab in our DFT code, with a search for lower electronic states, 2 runs (64 to 77 atoms): 99 to 247 s each on 16 vCPUs (AMD EPYC, Intel Xeon).", "optB88-vdW single point on a slab in our DFT code, with a search for lower electronic states, 2 runs (64 to 77 atoms): 34 to 49 s each on 16 vCPUs (AMD EPYC).", "RPBE single point on a slab in our DFT code, with a search for lower electronic states, 2 runs (64 to 77 atoms): 48 to 72 s each on 16 vCPUs (Intel Xeon).", "searches for saddles and their ends with a learned potential, and not DFT (77 atoms): 16 s on one shared H100.", "rev-vdW-DF2 force constants of an adsorbate by finite differences in our DFT code, 3 runs (77 atoms): 275 to 1,213 s each on 16 vCPUs (AMD EPYC, Intel Xeon)."]}